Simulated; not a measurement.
{"formula": "Cs2KLaBr6", "space_group": "P2_1/c", "property": "spin–orbit splittings at the band edges", "method": {"name": "r²SCAN with spin–orbit coupling", "program": "dft", "known_error": "In our tests on 11 semiconductors with no atom heavier than tellurium, r²SCAN's split-off energies were typically 5% under the measured ones (in Carrier and Wei, arXiv:cond-mat/0403409), while its gaps are usually too narrow, and its spin splittings have had only one test against measurement (Sakano et al., arXiv:1205.3005)."}, "notes": ["The bands, and so the gap, were made self-consistent with spin–orbit coupling, with no atom moved.", "The crystal has an inversion, which with time reversal keeps every level twofold, so no band's spins are split.", "Coordinates of k are in the reciprocal axes of the conventional cell.", "The remaining notes are on the crystal's structure and ground state.", "The gap of a halide in r²SCAN+rVV10 is typically 25 to 35% too narrow, by our tests."], "values": {"r²SCAN_gap_without_the_coupling_eV": 4.68, "r²SCAN_gap_with_the_coupling_eV": 4.52, "valence_top_at": "Γ", "conduction_bottom_at": "zone-boundary point k = (0.5, 0, 0)", "valence_spin_splitting_meV": 0, "valence_spin_splitting_coefficient_α_eV_Å": 0, "conduction_spin_splitting_meV": 0, "conduction_spin_splitting_coefficient_α_eV_Å": 0}, "structure": {"cell": {"a": 7.954, "b": 8.659, "c": 14.183, "beta": 123.42}, "sites": [["Cs", "4e", 0.2227, 0.0766, 0.7516], ["K", "2a", 0, 0, 0], ["La", "2d", 0.5, 0, 0.5], ["Br", "4e", 0.1531, 0.1803, 0.4589], ["Br", "4e", 0.2807, 0.7083, 0.4571], ["Br", "4e", 0.3433, 0.0177, 0.2592]], "relaxed_in": "r²SCAN+rVV10", "starting_structure": "a calculated one from the Alexandria database"}, "ground_state": {"method": "r²SCAN+rVV10", "program": "dft", "energy_above_hull_meV_per_atom": 27, "magnetic_order": "none"}, "notes_on_the_results": {"notes": ["Without the coupling, neither edge is a threefold level that lies clear of the other bands, so no split-off energy is given."]}, "run_times": {"this_property": ["r²SCAN single point (20 atoms, 12 k-points): 18 s on 4 vCPUs (Intel Xeon).", "r²SCAN single point (20 atoms, 60 k-points): 25 s on 16 vCPUs (Intel Xeon).", "r²SCAN single point with band energies, 3 runs (20 atoms, 12 k-points): from 6 s (bands at 10 k-points) to 46 s (bands at 52 k-points) on 16 vCPUs, summing to 74 s.", "r²SCAN+SOC single point with band energies (20 atoms, 12 k-points, with a search for the band edges over many further k-points): 38 s on 16 vCPUs (Intel Xeon).", "Together these used 38 vCPU-minutes."]}}